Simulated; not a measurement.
{"film": "amorphous In₂O₃", "defect": "an oxygen vacancy", "series": "Oxygen vacancies in amorphous In₂O₃, from site to site", "method": "Plane-wave PAW DFT in our DFT code, at the one k-point (¼, ¼, ¼) and at the film's own fixed lattice. r²SCAN found the structures, with the middle of a smooth cutoff at 330 eV in the searches and then at 540 eV. HSE06, DD-PBE0 and HISS are single points at those structures, at 510 eV. DD-PBE0 has 1/ε∞ = 0.243 of exact exchange, by the film's calculated ε∞, and HISS is a double range-separated hybrid. An even number of electrons was relaxed without spin, and then tested for a lower magnetic state in r²SCAN, but in the hybrids only at saddles with a narrow gap. \"HSE06, relaxed\" is no single point, but has each structure converged again in HSE06. At each charge DFT relaxed starting structures about the site, and for a full shell that stayed there a learned potential proposed more. The lowest form at the site was taken, which needn't be the lowest in the cell. Where hops were searched, it then settled, step by step, into any lower minimum that it reaches with its electrons kept, either over less than 0.2 eV or, if that minimum is no hop away, by a way no higher than its lowest hop. Values are for the settled form unless they say otherwise. A vacancy lies at that O site of the perfect film which is left over when all O are matched to those by the least movement, so it can move while trapped electrons stay on some of the same metals. An ionised one often settles at another site, and its main level then includes that move. Annealing, which wasn't done, would let an ionised one find lower sites and the glass close up further about it, and so raise its levels. A formation energy has the Fermi level at the conduction edge, counts O from ½O₂ and H from ½H₂ at rest, and has Kumagai and Oba's correction for a charge's images. A level (q/q′) is the Fermi level at which those charges tie. Levels are counted from the same method's conduction edge in the perfect cell, with its atoms at rest, so a negative one is in the gap and a positive one in the band. That edge is at Γ, from a 2×2×2 mesh. Electrons that spread over more than a quarter of the atoms are the band's, and give no value. Atoms' shares and charges, lengths and harmonic wavenumbers are r²SCAN's. A free energy adds the ideal gas and three modes for each atom that comes or goes, and no other change in the film's vibrations or edges. To see whether the glass itself had relaxed, each full shell's form was undone, with any missing O put back in the best of up to 25 holes. A form one hop away wasn't, and may include such a gain. It's the end of one of the lowest few hops, and others may end lower. In, Ga and Zn count as bonded to O within 2.65, 2.35 and 2.5 Å, and to H within 2.45, 2.2 and 2.25. A bond to O is broken or made if it passes that by 0.15 Å on both sides. Coordinates are in Å from the O, the vacant site, the H or the middle of two H.", "film's_making": "The film is modelled by 7 cubic, periodic and stoichiometric cells of 180 atoms, with no surface and no hydrogen of their own. A learned potential cooled each from a melt, at 30 K/ps from 1,900 to 700 K, at no pressure. Most compositions were cooled more slowly, but those like this one then tend to crystallise. 5 more of this film's cells were dropped for beginning to crystallise. r²SCAN relaxed the cells to zero pressure, though a cube keeps a shear stress of about 1 GPa, and aged them: it put a vacancy (neutral, and +2) or a proton at each O, or a hydride beside each metal atom, relaxed, undid that and relaxed again, and kept any form that was over 0.04 eV lower with no O–O or metal–metal bond. A wider search can still find lower ones. A sputtered or ALD film isn't made so, and its structure may differ.", "known_errors": "At 34 sites r²SCAN's search was repeated with twice the effort and another seed. Of their 60 forms, 49 kept their energy within 0.05 eV. Seven came out lower, by up to 0.4 eV (about 30% of r²SCAN's gap), and four higher, by up to 0.75. Forms in five compositions were relaxed again in cells eight times as large, in r²SCAN at the lower cutoff and with no new search. Some bare vacancies then gave their electrons to the band, and fell by 0.4 to 1.5 eV (30% of r²SCAN's gap or more), so the small cell can hold forms that a film wouldn't. They were all three neutral ones whose filled level lay within 0.3 eV of the conduction edge, three of 13 from there to 0.7, and seven of nine at +1 within 0.6, but none of 13 deeper forms. With electrons kept at the defect, 39 levels moved by 0.05 eV (root mean square; 4% of that gap), and 81 formation energies by 0.06, but 20 others, in which more than five atoms move over 0.5 Å, by 0.18 (15%). At the same structures, 16 r²SCAN levels differed in VASP by 0.04 eV, and 40 formation energies by 0.07 (root mean squares; 3 and 5% of the gap). From each method's conduction edge, 29 levels lay on average 0.57 eV higher in r²SCAN than in the RPA with G₀W₀'s edge, and 0.40 higher in HSE06 (19 and 14% of G₀W₀'s gap). DD-PBE0's and HISS's differed from the RPA's by 2 and 5% of it (root mean squares), though their gaps are 17% wider. Where the ionised vacancy barely stays at its site, how far it settles depends on the search. ", "lab_check": "We found no measured thermodynamic level or formation energy of this defect in an amorphous film, so those and their trends with composition are unchecked. In crystalline ZnO, each method makes the vacancy deep, with no stable +1 charge, as is observed. Its filled level's depth there was 32% (1.0 eV) less than its absorption peak's energy in HSE06, which misses our bar of 0.8 eV, and 9 to 11% less in DD-PBE0 and HISS. With no bar set, 53 neutral vacancies' filled levels in amorphous InGaZnO₄ were compared with the mean optical depths of states in two sorts of transistor, which were put down to vacancies only by comparison with DFT. On average HSE06's were 17 and 31% too shallow, DD-PBE0's 36 and 13% too deep, and HISS's within 15%. HSE06's gap of amorphous InGaZnO₄ is 21% under measured ones, and DD-PBE0's and HISS's are 8 to 9% over.", "cell": {"atoms": "In72 O108", "side_Å": 13.43, "film's_density_g/cm³": 6.77}, "site": "cell 5, site 125 (In4), an O that was chosen at random, apart from its cell's others", "that_O_in_the_perfect_film": {"its_metals_(and_how_many_O_each_has)": "In at 2.15 Å (5 O), In at 2.22 Å (6 O), In at 2.25 Å (6 O), In at 2.34 Å (6 O)", "Bader_charge_e": -1.29, "electron's_potential_energy_over_the_mean_at_O_eV": 0.17, "atoms_within_3.5_Å_xyz": "O 0.00 0.00 0.00; In 2.06 -0.19 -0.61; In -1.71 -1.41 -0.02; In -0.88 1.98 -0.61; In -0.50 0.20 2.28; O -2.48 0.62 -0.83; O 2.40 1.09 0.96; O -0.77 2.17 1.61; O 1.40 -1.73 -2.12; O 0.62 -1.46 2.68; O -2.33 -0.93 1.98; O -1.66 -1.76 -2.20; O 2.50 -2.16 0.19; O -0.74 -3.29 0.44"}, "cell's_gap_eV": {"r²SCAN": 1.09, "HSE06": 1.99, "DD-PBE0": 2.61, "HISS": 2.88, "HSE06, relaxed": 2.06}, "calculated_static_permittivity_in_the_correction": 15.9, "charges": [{"charge": "+2", "starting_structures": "28, of which 2 went to another place or bonding", "has_settled_at_another_O_site": {"its_metals_(and_how_many_O_each_has)": "In at 2.05 Å (5 O), In at 2.06 Å (6 O), In at 2.08 Å (6 O)", "Bader_charge_e": -1.27, "electron's_potential_energy_over_the_mean_at_O_eV": 0.38}, "from_the_chosen_site_Å": 2.8, "film's_change": {"furthest_move": "O by 1.71 Å", "move_over_0.5_Å": "6 O and 1 In", "bonds_broken": "9 In–O", "bonds_made": "5 In–O"}, "atoms_within_3.5_Å_xyz": "O -1.56 -0.32 -0.60; In -1.16 1.48 0.74; In -0.08 -1.30 -1.64; O 0.93 1.79 0.90; In 2.07 0.06 0.83; O 1.93 -1.15 -0.86; O 1.13 -1.49 2.09; O -1.45 0.37 2.56; O -1.74 2.45 -1.15; In -2.97 -0.87 1.32; O 0.60 2.06 -2.64; O 0.12 -3.32 -0.80; O -1.76 -2.51 1.65", "formation_energy_eV": {"r²SCAN": 1.66, "HSE06": 1.49, "DD-PBE0": 2.06, "HISS": 2.33, "HSE06, relaxed": 1.62}, "of_which_the_images'_correction_in_r²SCAN_eV": 0.26, "formation_energy_at_the_chosen_site,_before_it_settles_eV": {"r²SCAN": 2.14, "HSE06": 2.07, "DD-PBE0": 2.64, "HISS": 3.05, "HSE06, relaxed": 2.16}}, {"charge": "+1", "starting_structures": "3, of which 3 gave electrons to the conduction band", "no_form": "r²SCAN found none here, and the hybrids weren't tried."}, {"charge": "0", "starting_structures": "35, of which 22 gave electrons to the conduction band", "trapped_electrons": {"of_the_highest_filled_level": "In with 4 O has 18% (and gains 0.55 e), In with 5 O has 12% (and gains 0.35 e)", "closest_of_those_metals": "In–In at 3.14 Å, against 3.65 in the perfect film"}, "film's_change": {"furthest_move": "O by 0.81 Å", "move_over_0.5_Å": "1 O", "bonds_made": "1 In–O"}, "atoms_within_3.5_Å_xyz": "In 1.79 0.09 -0.77; In -0.74 1.96 -0.73; O -2.28 0.47 -0.66; In -1.90 -1.57 0.10; In -0.61 0.18 2.46; O -0.76 2.02 1.55; O 2.31 1.00 1.02; O 1.35 -1.63 -2.16; O 2.41 -1.90 0.15; O 0.53 -1.48 2.66; O -1.69 -1.79 -2.13; O -2.43 -0.98 2.08; O -0.73 -3.25 0.48; In 0.84 -3.21 -0.89", "trapped_electrons'_Kohn–Sham_level_eV": {"r²SCAN": 0.04, "HSE06": -0.26, "DD-PBE0": -0.82, "HISS": -0.54, "HSE06, relaxed": -0.58}, "formation_energy_eV": {"r²SCAN": 3.3, "HSE06": 3.07, "DD-PBE0": 3.1, "HISS": 3.57, "HSE06, relaxed": 3.05}}], "level_(+2/0)_from_the_conduction_edge_eV": {"r²SCAN": 0.82, "HSE06": 0.79, "DD-PBE0": 0.52, "HISS": 0.62, "HSE06, relaxed": 0.72}, "stable_charge_at_the_conduction_edge,_before_any_hop": {"r²SCAN": "+2", "HSE06": "+2", "DD-PBE0": "+2", "HISS": "+2", "HSE06, relaxed": "+2"}, "those_methods_agree_on_it": true, "levels_with_every_charge_at_the_chosen_site_eV": {"(+2/0)": {"r²SCAN": 0.58, "HSE06": 0.5, "DD-PBE0": 0.23, "HISS": 0.26, "HSE06, relaxed": 0.44}}, "notes": ["At charge 0, in r²SCAN and HSE06, the highest filled level lies over the conduction edge or within 0.3 eV of it, so in a larger cell the band may take its electrons.", "At charge 0, r²SCAN's search found a way under 0.2 eV high on which it gives electrons to the conduction band."], "note_on_the_runs": "A run of rough relaxations has up to four, with the time of all and the steps of the longest.", "run_times": ["rough r²SCAN relaxations of a search, in our DFT code, 22 runs (179 to 180 atoms): 38 to 457 s each on 8 vCPUs (AMD EPYC).", "relaxations with a learned potential, and not DFT, 2 runs (179 atoms): 8 s each on one shared H100.", "r²SCAN relaxation and single point, in our DFT code, 4 runs (179 to 180 atoms): 327 to 657 s each on 8 vCPUs (AMD EPYC, Intel Xeon).", "single points in HSE06, DD-PBE0, HISS, with the search for lower states, in our DFT code (179 atoms): 47 s on one H100.", "HSE06 relaxation and single point, in our DFT code (179 atoms): 28 s on one H100.", "rough r²SCAN relaxations of a search, in our DFT code, 7 runs (180 atoms): 181 to 1,177 s each on 4 vCPUs (AMD EPYC, Intel Xeon).", "single points in HSE06, DD-PBE0, HISS, with the search for lower states, in our DFT code, 3 runs (179 to 180 atoms): 36 to 42 s each on one H200.", "HSE06 relaxation and single point, in our DFT code, 3 runs (179 to 180 atoms): 24 to 31 s each on one H200.", "the molecule O₂ in each method, in our DFT code (2 atoms): 53 s on one H200.", "r²SCAN force constants by finite differences, in our DFT code (180 atoms): 284 s on 8 vCPUs (AMD EPYC).", "r²SCAN relaxation and single point, in our DFT code (180 atoms): 15 s on one H200.", "single points in r²SCAN, HSE06, DD-PBE0, HISS, with the search for lower states, in our DFT code (180 atoms): 147 s on one H200.", "single points in HSE06, with the search for lower states, in our DFT code (180 atoms): 46 s on one H200."]}